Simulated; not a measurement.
{"material": "amorphous SiO₂/largely crystalline HfO₂ with an oxide layer of 50% Mg and 50% Rb", "family": "dipole layers between amorphous silica and largely crystalline hafnia", "design": {"dopant": "Rb", "codopant": "Mg", "share": 50}, "added_cations_1e14_per_cm2": {"Mg": 3.63, "Rb": 3.63}, "method": "Learned potentials made this structure. NEP89 quenched the two films, and PET-MAD relaxed them, and then, with every mass set to 25 u, melted the middle of the stack at 5000 K, held it at 3200 K for 4.5 ps, cooled it to 1400 K in 9 ps and then to 100 K, and relaxed it. r²SCAN at 500 eV (PAW, Γ point, dipole correction) then relaxed it for up to 12 steps, towards 0.12 eV/Å. Atoms tagged 0 stayed where the potentials put them, and those tagged 2 moved as one body. The undoped stacks' and crystalline oxides' values were calculated beforehand in the DFT code, with the same PAW files. A threshold shift is the vacuum step of a blank, which is the same stack with a layer of HfO₂, less this stack's.", "check_against_measurements": "This method missed its check: for six elements, differences between mean shifts were 0.32 V off, where 0.25 was allowed and predicting no change gives 0.44. That supports a large change's direction, and not its size. The other quantities are unchecked. No measured shift was compared for Rb.", "limits": "There is no silicon channel, gate metal or fixed charge, and the layer was put at the interface by hand. The potentials have no explicit long-range electrostatics. PET-MAD's energies favour large dipoles more than r²SCAN's do, so it probably exaggerates differences between layers. The slab's free faces can set its gap. The melt's height is fixed by an assumed volume for each oxide, which the added thickness mostly repeats.", "note": "This is one small glass. Its step scatters from glass to glass by 0.6 to 1.2 V, depending on the layer, so only the mean of many is a prediction. A state's shares are as the DFT code divides it among the atoms, and another division would give other shares.", "zero_of_the_shifts": "The blank only adds HfO₂ to HfO₂, which should shift nothing, yet its vacuum step lies 0.26 ± 0.05 V from that of the stack with no layer, for an unknown cause. So the zero of these shifts is unsure by about that much, and those from the blank were mostly more negative than the measured ones.", "threshold_shift_of_all_cells_V": {"mean": -1.329, "standard_error": 0.092, "cells": 126, "mean_from_the_stack_with_no_layer": -1.071}, "r2SCAN": {"vacuum_step_hafnia_less_silica_eV": -0.251, "slab_gap_eV": 3.786, "highest_filled_state_shares": {"O": 0.94, "Si": 0.0, "Hf": 0.04, "Mg": 0.01, "Rb": 0.01}, "lowest_empty_state_shares": {"O": 0.61, "Si": 0.3, "Hf": 0.01, "Mg": 0.04, "Rb": 0.05}, "threshold_shift_V": -1.389, "largest_force_left_eV_per_angstrom": 0.106, "dopants": {"Mg": {"effective_coordination_number": 3.91, "oxygen_bond_angstrom": 1.974, "share_of_its_oxygens_on_Si": 0.5, "share_of_its_oxygens_on_Hf": 0.5}, "Rb": {"effective_coordination_number": 5.79, "oxygen_bond_angstrom": 2.929, "share_of_its_oxygens_on_Si": 0.64, "share_of_its_oxygens_on_Hf": 0.45}}, "Si_O_Si_bridges": 43, "oxygens_on_one_Si": 9, "O_O_bonds": 0}, "HSE06_on_that_structure": {"vacuum_step_hafnia_less_silica_eV": -0.347, "slab_gap_eV": 4.821}, "structure_from_the_learned_potentials": {"cell_angstrom": [10.5, 10.5, 28.0], "elements": "O O Si O Si O Si O O O O Si O Si O O Si O O O O O O Si O O O O Si O O O Si Si Si O O Si O O Si O Si O O Si Si O O Si O Si Si O Si Si O O O O O O O O O O O Si O O Si Si O O Hf Hf O O O Hf Hf O O O O Hf Hf O Hf O Hf Hf O O O O O O O Hf Hf O O O O O O O O O Hf Hf O O O Hf Hf O O Hf O Hf O O O O Hf O Hf Hf O Hf Hf O O O O O Hf O Hf O O O Mg O Mg O Rb O Rb O Rb O Rb Mg O Mg", "tags": "00001100111011010101000000110000100001011011001110101111010001100100101011122122111212212221211121221111211112211212122221222111222112221212122111111111111111", "positions_angstrom": [[2.664, 7.051, 7.233], [5.564, 3.476, 7.705], [6.219, 0.589, 6.735], [2.446, 10.055, 8.645], [4.37, 4.054, 11.529], [7.005, 10.352, 12.931], [6.163, 3.412, 6.204], [1.375, 8.033, 5.201], [8.977, 9.155, 11.81], [6.77, 6.683, 9.885], [0.378, 7.42, 11.635], [8.824, 4.387, 7.022], [5.439, 8.068, 11.806], [4.778, 2.898, 14.3], [7.292, 1.156, 7.847], [0.989, 5.289, 10.152], [5.41, 6.345, 5.711], [4.172, 7.1, 9.581], [6.736, 7.254, 5.402], [0.401, 9.725, 10.177], [0.376, 8.959, 7.452], [8.032, 5.595, 7.702], [9.531, 3.603, 8.263], [0.558, 3.048, 8.285], [3.46, 4.846, 8.283], [6.916, 9.828, 6.0], [4.957, 5.546, 11.53], [5.11, 3.224, 12.708], [0.179, 8.973, 5.854], [4.008, 6.889, 5.017], [3.392, 2.081, 8.305], [5.607, 4.732, 5.387], [1.197, 3.948, 11.025], [7.649, 8.38, 6.192], [3.836, 6.4, 8.16], [9.908, 4.815, 5.882], [5.872, 1.86, 5.738], [0.075, 9.012, 11.618], [5.21, 6.528, 7.309], [1.438, 7.616, 9.321], [0.37, 0.455, 13.809], [7.77, 8.082, 7.803], [5.354, 6.919, 10.718], [9.38, 6.845, 9.547], [9.162, 8.438, 5.555], [3.307, 0.58, 7.682], [7.946, 6.798, 8.782], [1.542, 6.546, 15.945], [9.491, 0.915, 12.954], [0.934, 4.253, 5.776], [2.732, 3.936, 11.702], [4.21, 3.451, 8.569], [7.001, 0.904, 9.454], [5.914, 3.461, 15.315], [1.156, 9.128, 8.848], [8.313, 0.123, 12.08], [0.987, 2.714, 5.155], [4.699, 3.379, 10.107], [1.383, 4.032, 7.306], [1.86, 5.415, 5.143], [4.829, 0.07, 7.431], [1.092, 2.847, 9.805], [5.58, 0.663, 9.936], [2.594, 0.757, 6.228], [7.766, 3.491, 6.223], [0.122, 10.493, 15.324], [0.278, 0.039, 5.347], [2.464, 6.873, 5.613], [8.18, 0.849, 10.55], [0.528, 1.597, 7.536], [0.373, 6.741, 10.151], [1.073, 1.298, 6.006], [4.552, 7.077, 19.266], [4.569, 3.612, 19.263], [8.376, 5.426, 18.799], [2.17, 8.823, 22.563], [0.699, 8.826, 21.169], [1.556, 1.537, 13.834], [8.67, 8.834, 20.962], [2.172, 1.821, 22.562], [8.394, 8.873, 18.841], [9.698, 8.762, 17.298], [9.776, 7.092, 19.326], [1.024, 0.074, 22.983], [9.792, 0.083, 19.235], [2.171, 5.319, 22.56], [10.087, 3.572, 21.447], [1.68, 1.678, 17.163], [7.424, 5.324, 22.547], [3.469, 7.072, 22.932], [4.834, 7.073, 21.457], [3.041, 1.847, 18.824], [3.468, 0.072, 22.938], [9.79, 3.52, 19.317], [1.724, 8.926, 17.285], [4.418, 1.344, 14.519], [8.67, 1.823, 20.965], [6.892, 5.397, 17.154], [0.702, 5.322, 21.164], [4.832, 0.073, 21.459], [3.371, 5.394, 18.914], [7.278, 7.178, 18.794], [4.493, 0.086, 19.354], [1.998, 0.094, 19.062], [3.416, 8.827, 20.976], [6.838, 1.823, 17.409], [2.021, 6.93, 18.833], [4.48, 8.909, 17.31], [7.273, 3.679, 18.954], [5.946, 8.824, 21.163], [4.835, 3.572, 21.456], [0.366, 3.44, 17.442], [2.038, 3.774, 18.587], [5.948, 1.821, 21.17], [9.833, 5.325, 17.357], [10.089, 7.074, 21.445], [3.116, 8.812, 18.82], [8.721, 7.076, 22.915], [6.278, 0.071, 22.981], [7.423, 8.825, 22.548], [8.674, 5.325, 20.962], [5.963, 7.358, 17.076], [1.024, 3.573, 22.983], [8.719, 0.076, 22.925], [3.42, 1.82, 20.976], [4.32, 1.789, 17.305], [0.451, 0.016, 17.488], [1.002, 3.822, 15.62], [7.426, 1.822, 22.552], [10.086, 0.076, 21.45], [3.468, 3.569, 22.932], [5.751, 0.141, 17.808], [8.335, 1.892, 18.894], [5.948, 5.324, 21.162], [6.279, 3.577, 22.978], [1.026, 7.071, 22.978], [7.011, 9.132, 17.204], [8.719, 3.575, 22.918], [0.523, 7.174, 17.47], [3.42, 5.319, 20.976], [5.791, 3.656, 17.436], [0.702, 1.824, 21.167], [6.28, 7.075, 22.976], [7.225, 0.112, 19.225], [2.654, 5.017, 15.816], [0.906, 9.692, 12.839], [2.742, 1.833, 15.508], [0.258, 3.858, 12.284], [8.194, 5.286, 14.664], [6.116, 7.564, 15.117], [3.818, 0.363, 11.804], [4.208, 5.219, 17.086], [7.865, 1.292, 15.099], [3.341, 3.67, 14.596], [2.878, 8.603, 14.823], [1.448, 3.47, 13.731], [9.597, 1.841, 17.292], [6.319, 8.569, 13.425]]}, "structure_after_r2SCAN": {"cell_angstrom": [10.5, 10.5, 28.0], "elements": "O O Si O Si O Si O O O O Si O Si O O Si O O O O O O Si O O O O Si O O O Si Si Si O O Si O O Si O Si O O Si Si O O Si O Si Si O Si Si O O O O O O O O O O O Si O O Si Si O O Hf Hf O O O Hf Hf O O O O Hf Hf O Hf O Hf Hf O O O O O O O Hf Hf O O O O O O O O O Hf Hf O O O Hf Hf O O Hf O Hf O O O O Hf O Hf Hf O Hf Hf O O O O O Hf O Hf O O O Mg O Mg O Rb O Rb O Rb O Rb Mg O Mg", "tags": "00001100111011010101000000110000100001011011001110101111010001100100101011122122111212212221211121221111211112211212122221222111222112221212122111111111111111", "positions_angstrom": [[2.664, 7.051, 7.233], [5.564, 3.476, 7.705], [6.219, 0.589, 6.735], [2.446, 10.055, 8.645], [4.256, 4.2, 11.478], [6.842, 10.545, 12.833], [6.163, 3.412, 6.204], [1.375, 8.033, 5.201], [8.83, 9.256, 11.756], [6.726, 6.684, 9.859], [0.278, 7.511, 11.63], [8.824, 4.387, 7.022], [5.402, 8.206, 11.699], [4.418, 3.158, 14.281], [7.292, 1.156, 7.847], [0.841, 5.334, 10.064], [5.41, 6.345, 5.711], [4.137, 7.142, 9.551], [6.736, 7.254, 5.402], [0.341, 9.778, 10.156], [0.376, 8.959, 7.452], [8.032, 5.595, 7.702], [9.531, 3.603, 8.263], [0.558, 3.048, 8.285], [3.46, 4.846, 8.283], [6.916, 9.828, 6.0], [4.919, 5.658, 11.525], [4.85, 3.348, 12.703], [0.179, 8.973, 5.854], [4.008, 6.889, 5.017], [3.392, 2.081, 8.305], [5.607, 4.732, 5.387], [1.114, 4.018, 10.951], [7.649, 8.38, 6.192], [3.836, 6.4, 8.16], [9.908, 4.815, 5.882], [5.872, 1.86, 5.738], [-0.071, 9.099, 11.598], [5.21, 6.528, 7.309], [1.415, 7.66, 9.35], [0.108, 0.626, 13.725], [7.77, 8.082, 7.803], [5.324, 7.005, 10.683], [9.32, 6.93, 9.554], [9.162, 8.438, 5.555], [3.307, 0.58, 7.682], [7.912, 6.803, 8.777], [1.166, 6.894, 15.966], [9.324, 1.107, 12.791], [0.934, 4.253, 5.776], [2.631, 4.153, 11.582], [4.21, 3.451, 8.569], [6.914, 0.968, 9.43], [5.478, 3.94, 15.204], [1.13, 9.162, 8.858], [8.174, 0.236, 12.007], [0.987, 2.714, 5.155], [4.664, 3.445, 10.115], [1.383, 4.032, 7.306], [1.86, 5.415, 5.143], [4.829, 0.07, 7.431], [1.121, 2.865, 9.78], [5.485, 0.761, 9.894], [2.594, 0.757, 6.228], [7.766, 3.491, 6.223], [-0.376, 10.821, 15.201], [0.278, 0.039, 5.347], [2.464, 6.873, 5.613], [8.103, 0.935, 10.484], [0.528, 1.597, 7.536], [0.306, 6.812, 10.152], [1.073, 1.298, 6.006], [3.993, 7.597, 18.976], [3.949, 4.127, 19.042], [7.822, 5.914, 18.576], [1.554, 9.357, 22.32], [0.083, 9.36, 20.926], [1.36, 1.633, 13.801], [8.054, 9.368, 20.719], [1.555, 2.355, 22.319], [7.813, 9.376, 18.606], [9.157, 9.252, 17.109], [9.195, 7.588, 19.091], [0.408, 0.608, 22.74], [9.189, 0.614, 19.01], [1.554, 5.853, 22.317], [9.471, 4.106, 21.204], [1.133, 2.176, 16.924], [6.808, 5.858, 22.304], [2.852, 7.606, 22.689], [4.217, 7.607, 21.214], [2.457, 2.378, 18.608], [2.851, 0.606, 22.694], [9.208, 4.048, 19.05], [1.186, 9.418, 17.063], [4.244, 1.571, 14.545], [8.054, 2.357, 20.722], [6.364, 5.884, 16.994], [0.086, 5.856, 20.921], [4.215, 0.607, 21.216], [2.761, 5.935, 18.668], [6.703, 7.675, 18.625], [3.902, 0.624, 19.1], [1.404, 0.622, 18.848], [2.8, 9.361, 20.734], [6.297, 2.317, 17.167], [1.435, 7.489, 18.735], [3.912, 9.436, 17.081], [6.688, 4.164, 18.785], [5.33, 9.358, 20.92], [4.218, 4.106, 21.213], [-0.22, 3.95, 17.161], [1.468, 4.333, 18.253], [5.332, 2.355, 20.927], [9.262, 5.842, 17.108], [9.473, 7.608, 21.202], [2.549, 9.356, 18.594], [8.105, 7.61, 22.672], [5.662, 0.605, 22.738], [6.807, 9.359, 22.305], [8.058, 5.859, 20.719], [5.369, 7.811, 16.987], [0.407, 4.107, 22.74], [8.103, 0.61, 22.682], [2.804, 2.354, 20.733], [3.751, 2.295, 17.097], [-0.101, 0.509, 17.306], [0.375, 4.318, 15.33], [6.809, 2.356, 22.309], [9.469, 0.61, 21.206], [2.852, 4.103, 22.689], [5.207, 0.637, 17.562], [7.77, 2.38, 18.649], [5.332, 5.858, 20.919], [5.663, 4.111, 22.735], [0.41, 7.605, 22.735], [6.444, 9.599, 16.995], [8.102, 4.109, 22.675], [-0.007, 7.663, 17.317], [2.804, 5.853, 20.733], [5.252, 4.165, 17.29], [0.086, 2.358, 20.924], [5.664, 7.609, 22.733], [6.635, 0.614, 18.994], [2.149, 5.293, 15.658], [0.684, 9.811, 12.845], [2.509, 1.941, 15.488], [0.098, 3.856, 12.124], [7.604, 5.77, 14.521], [5.534, 7.939, 15.008], [3.585, 0.698, 11.718], [3.71, 5.713, 16.883], [7.482, 1.84, 14.812], [2.911, 3.817, 14.541], [2.6, 8.742, 14.683], [1.049, 3.55, 13.716], [9.046, 2.332, 17.04], [5.992, 8.88, 13.383]]}, "run_times": ["melt and quench of 2 cells with the learned potential PET-MAD, 64 runs (158 atoms): 4,064 to 5,571 s each on 4 vCPUs (AMD EPYC).", "r²SCAN relaxation, 126 runs (158 atoms): 115 to 1,168 s each on 16 vCPUs (AMD EPYC, Intel Xeon).", "HSE06 single point, 4 runs (158 atoms): 514 to 966 s each on 16 vCPUs (AMD EPYC, Intel Xeon)."]}